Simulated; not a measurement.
{"formula": "Cd2SnO4", "space_group": "Pbam", "property": "band gap", "method": {"name": "HSE06, without phonons or spin–orbit coupling, but for the values that name the coupling", "program": "dft", "known_error": "In our tests on 31 oxides and halides of Zn, Cd, Ga, In, Ge, Sn or Sb, HSE06's gap was nearly always narrower than the measured one, by 0.55 eV on average."}, "notes": ["The change that spin–orbit coupling makes to the gap is from HSE06 made self-consistent with it.", "Coordinates of k are in the reciprocal axes of the conventional cell."], "values": {"band_gap_eV": 2.05, "gap_type": "indirect", "valence_top_at": "zone-boundary point k = (0, 0, 0.5)", "conduction_bottom_at": "Γ", "least_direct_gap_eV": 2.09, "least_direct_gap_at": "Γ", "band_gap_with_spin_orbit_eV": 2.05, "least_direct_gap_with_spin_orbit_eV": 2.09}, "structure": {"cell": {"a": 5.586, "b": 9.935, "c": 3.2}, "sites": [["Cd", "4g", 0.06, 0.3233, 0], ["Sn", "2b", 0, 0, 0.5], ["O", "4g", 0.2343, 0.0408, 0], ["O", "4h", 0.1361, 0.8082, 0.5]], "relaxed_in": "r²SCAN", "starting_structure": "a measured one from the Crystallography Open Database"}, "ground_state": {"method": "r²SCAN", "program": "dft", "energy_above_hull_meV_per_atom": 0, "band_gap_eV": 1.13, "band_gap_with_spin_orbit_eV": 1.13, "magnetic_order": "none"}, "run_times": {"this_property": ["HSE06 single point with band energies, 2 runs (14 atoms): 11 s (30 k-points, bands at 1 k-point) and 43 s (135 k-points, bands at 7 k-points) on 16 vCPUs.", "HSE06+SOC single point with band energies (14 atoms, 30 k-points, bands at 1 k-point): 2.1 min on 16 vCPUs (Intel Xeon).", "Together these used 48 vCPU-minutes."]}}